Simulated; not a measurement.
{"formula": "FeIr3", "space_group": "P6_3/mmc", "property": "Mössbauer parameters", "of": {"nucleus": "193Ir"}, "method": {"name": "r²SCAN", "program": "dft", "known_error": "These runs use the DFT code's usual PAW data, as the ground state did."}, "notes": ["The hyperfine field rests on the calculated magnetic order, leaves out its orbital and dipolar parts, which can be as large, and isn't given as a value. It has hardly been tested at this nucleus, and may be several times off.", "Spin–orbit coupling is left out, which can move the gradients at and beside Ir. In our tests it moved some heavy elements' by next to nothing, and Bi's in Bi₂Se₃ by over half.", "The gradients are those of the magnetic state, whose order, uneven filling of the orbitals or slight distortion can give a site a gradient or an asymmetry that the structure's symmetry forbids.", "A range runs over a site's atoms, which the magnetic state makes differ.", "The line was fitted to shifts from −2.26 to +0.26 mm/s, so one outside that range may be further off.", "The remaining notes are on the crystal's structure and ground state.", "r²SCAN puts the magnetic metals Cr, Fe and Co too low in energy beside many of their compounds, so one that has been made can seem unstable, most of all where that element is among its competing phases.", "r²SCAN can give a metal moments that are too large, or that the real one lacks, and can choose the wrong order."], "structure": {"cell": {"a": 5.411, "c": 4.34}, "sites": [["Fe", "2c", "1/3", "2/3", 0.25], ["Ir", "6h", 0.8309, 0.6618, 0.25]], "relaxed_in": "r²SCAN", "starting_structure": "a calculated one from the Materials Project"}, "values": {"sites": {"Ir": {"isomer_shift_mm_per_s": {"from": 0.24, "to": 0.29}, "quadrupole_splitting_mm_per_s": {"from": -0.24, "to": 0.3}, "Vzz_1e21_V_per_m2": {"from": -1.54, "to": 1.82}, "asymmetry": {"from": 0.11, "to": 0.68}, "contact_hyperfine_field_T": null}}}, "ground_state": {"method": "r²SCAN", "program": "dft", "energy_above_hull_meV_per_atom": 40, "magnetic_order": "antiferromagnetic"}, "notes_on_the_results": {"notes": ["The parameters are for atoms at rest. Velocities are for the γ ray of 73 keV. The splitting has the sign of eQVzz, for the ground level's tabulated quadrupole moment Q of +751 mb (Stone, IAEA, INDC(NDS)-0833, 2021).", "At Ir, a coarser mesh of k-points changes the quadrupole splitting by 0.02 mm/s.", "At Ir the calculation gives a contact hyperfine field of size 20.5 to 52.3 T.", "By Löwdin's projections in the DFT code, Ir's d orbitals hold 7.95 electrons, and dxy + dx²−y² − (dxz + dyz)/2 − dz² is +0.03, with z along the axis of Vzz. These counts move charge from anions to cations, so they compare only between sites with like neighbours, and to about 0.03 electron. A positive imbalance makes Vzz more positive, but uneven p orbitals, which aren't counted, often outweigh it.", "The isomer shift is against Ir metal, from the density at the nucleus by a straight line that is fitted to the measured shifts of 7 sites. So few sites make the known error itself unsure, and five of them are complex ions, which we calculated in salts of our own choice."]}, "run_times": {"this_property": ["r²SCAN single point with electric field gradients (32 atoms, 240 k-points, spin-polarised): 3.6 min on 16 vCPUs (Intel Xeon).", "r²SCAN single point with electric field gradients on a coarser k-mesh as a check (32 atoms, 126 k-points, spin-polarised): 3.0 min on 16 vCPUs (Intel Xeon).", "r²SCAN single point (32 atoms, 432 k-points, spin-polarised): 7.5 min on 16 vCPUs (AMD EPYC).", "Together these used 3.7 vCPU-hours."]}}